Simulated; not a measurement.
{"formula": "CaCd2Sb2", "space_group": "P-3m1", "property": "Seebeck coefficient against doping and temperature", "of": {"carriers": "electrons"}, "method": {"name": "Boltzmann equation at a constant relaxation time, on r²SCAN's bands with spin–orbit coupling and without rVV10", "program": "The DFT code and BoltzTraP2 26.3.1", "known_error": "In our tests on 18 doped crystals with gaps under 1 eV in r²SCAN, it missed 76 measured coefficients by 24 μV/K in the median, and nine in ten by under 100."}, "notes": ["BoltzTraP2 interpolated the bands from 297 k-points that symmetry leaves distinct, and misses further points near the edges by about 1 meV.", "Each mass is that of one parabolic band with as many electrons and the same conductivity or Seebeck coefficient. Those are of the electrons alone, and count the undoped crystal's own among them.", "The values without an axis are for grains of all orientations side by side.", "While one sign of carrier conducts, the coefficient depends on how the relaxation time changes with energy, and not on its length. The second set of values has scattering in proportion to the density of states, which in doped crystals missed measurements by more, nearly always falling short, and sometimes had the wrong sign.", "Doping only moves the Fermi level in the static crystal's bands, which is crude at 10²¹ per cm³. Phonon drag and polarons are left out, and whether the crystal can be so doped or so heated isn't calculated.", "The remaining notes are on the crystal's structure and ground state.", "Without spin–orbit coupling, a narrow gap in r²SCAN+rVV10 of a compound of Sb, Te, Hg or Tl can be too wide as well as too narrow.", "With spin–orbit coupling a gap in r²SCAN+rVV10 is usually too narrow, so it needn't be nearer the real one than the gap without."], "caution": "Some of these results are doubtful; see the notes after them.", "structure": {"cell": {"a": 4.656, "c": 7.568}, "sites": [["Ca", "1a", 0, 0, 0], ["Cd", "2d", "1/3", "2/3", 0.3706], ["Sb", "2d", "1/3", "2/3", 0.7633]], "relaxed_in": "r²SCAN+rVV10", "starting_structure": "a measured one from the Crystallography Open Database"}, "values": {"net_doping_per_cm3": [1e+18, 1e+19, 1e+20, 1e+21], "seebeck_coefficient_microvolt_per_K": {"300 K": [-380, -205, -104, -30], "600 K": [-394, -337, -177, -58], "900 K": [-170, -326, -229, -85]}, "seebeck_coefficient_with_scattering_by_density_of_states_microvolt_per_K": {"300 K": [-287, -109, -25, -12], "600 K": [-183, -213, -80, -23], "900 K": [2, -162, -129, -34]}, "seebeck_coefficient_by_axis_microvolt_per_K": {"a": {"300 K": [-380, -205, -103, -29], "600 K": [-420, -336, -176, -58], "900 K": [-238, -346, -228, -85]}, "c": {"300 K": [-378, -205, -126, -34], "600 K": [-92, -355, -207, -61], "900 K": [196, -123, -251, -87]}}, "conductivity_over_relaxation_time_1e18_per_ohm_m_s": {"300 K": [0.18, 1.6, 12, 90], "600 K": [0.18, 1.3, 11, 87], "900 K": [0.82, 1.4, 11, 83]}, "conductivity_over_relaxation_time_by_axis_1e18_per_ohm_m_s": {"a": {"300 K": [0.25, 2.3, 17, 120], "600 K": [0.25, 1.8, 16, 120], "900 K": [1.0, 1.9, 15, 110]}, "c": {"300 K": [0.027, 0.25, 1.9, 23], "600 K": [0.044, 0.22, 2.1, 22], "900 K": [0.38, 0.37, 2.1, 21]}}, "undoped_seebeck_coefficient_microvolt_per_K": {"300 K": -157, "600 K": -159, "900 K": -132}, "undoped_seebeck_coefficient_with_scattering_by_density_of_states_microvolt_per_K": {"300 K": 194, "600 K": 61, "900 K": 28}, "undoped_seebeck_coefficient_by_axis_microvolt_per_K": {"a": {"300 K": -204, "600 K": -233, "900 K": -206}, "c": {"300 K": 309, "600 K": 286, "900 K": 228}}, "undoped_conductivity_over_relaxation_time_1e18_per_ohm_m_s": {"300 K": 0.0012, "600 K": 0.12, "900 K": 0.8}, "undoped_conductivity_over_relaxation_time_by_axis_1e18_per_ohm_m_s": {"a": {"300 K": 0.0016, "600 K": 0.15, "900 K": 0.99}, "c": {"300 K": 0.00032, "600 K": 0.05, "900 K": 0.41}}, "undoped_carriers_of_each_sign_per_cm3": {"300 K": 3600000000000000.0, "600 K": 5.4e+17, "900 K": 4.3e+18}, "fermi_level_above_the_conduction_band_bottom_eV": {"300 K": [-0.04, 0.03, 0.13, 0.4], "600 K": [-0.16, -0.04, 0.1, 0.39], "900 K": [-0.2, -0.13, 0.05, 0.37]}, "conductivity_mass_in_electron_masses": {"300 K": [0.16, 0.17, 0.23, 0.31], "600 K": [0.21, 0.22, 0.25, 0.32], "900 K": [0.25, 0.25, 0.27, 0.34]}, "seebeck_mass_in_electron_masses": {"300 K": [0.41, 0.47, 0.81, 0.99], "600 K": [0.67, 0.7, 0.85, 0.99], "900 K": [0.82, 0.83, 0.89, 0.99]}, "highest_power_factor_over_relaxation_time_1e10_W_per_m_K2_s": {"300 K": 14, "600 K": 40, "900 K": 70}, "doping_at_that_power_factor_per_cm3": {"300 K": 2e+20, "600 K": 3e+20, "900 K": 4e+20}, "seebeck_coefficient_at_that_power_factor_microvolt_per_K": {"300 K": -88, "600 K": -124, "900 K": -139}, "with_a_coefficient_of_at_least_100_microvolt_per_K": {"highest_power_factor_over_relaxation_time_1e10_W_per_m_K2_s": {"300 K": 13}, "doping_at_that_power_factor_per_cm3": {"300 K": 1e+20}, "seebeck_coefficient_at_that_power_factor_microvolt_per_K": {"300 K": -101}}, "gap_of_these_bands_eV": 0.36}, "ground_state": {"method": "r²SCAN+rVV10", "program": "dft", "energy_above_hull_meV_per_atom": 0, "magnetic_order": "none"}, "notes_on_the_results": {"notes": ["The undoped crystal's own electrons and holes change the coefficient by 10 μV/K or more up to 10¹⁸ per cm³ at 600 K and up to 10¹⁹ at 900 K, and the second set's often at heavier doping and lower temperature too. Those values hang on the gap, and on giving electrons and holes the same relaxation time. r²SCAN usually makes a gap too narrow. HSE06 gives these bands a gap of 0.56 eV.", "The bands have a gap of 0.36 eV, against a gap of 0.57 eV without spin–orbit coupling.", "Within 0.3 eV of their bottom, the conduction bands have minima at a point near k = (0, 0, 0.19) (2 valleys) and at M (3 valleys, 0.10 eV higher). Here k is in the reciprocal axes of the conventional cell. Valleys with a barrier of under 15 meV between them count as one.", "The undoped values hang on the gap, and the coefficient above all on the assumption that electrons and holes have the same relaxation time. At 300, 600 and 900 K the two sets disagree even in its sign, so the bands alone don't settle it. At 300 K they hold only for a perfect crystal, since a real one's defects can outnumber so few carriers.", "The highest power factor is sought among the dopings of 10¹⁷ to 10²¹ per cm³ that give the coefficient the carriers' own sign, and leave the Fermi level within 0.5 eV of the gap. At 300 K its coefficient is under 100 μV/K in size, so the carriers' own conduction of heat would leave a poor thermoelectric."]}, "run_times": {"this_property": ["r²SCAN single point, 2 runs (5 atoms): 6 s (75 k-points) and 8 s (320 k-points) on 4 vCPUs (AMD EPYC).", "r²SCAN single point with band energies, 4 runs (5 atoms, 196 k-points): from 6 s (bands at 12 k-points) to 10 s (bands at 118 k-points) on 4 vCPUs (AMD EPYC), summing to 30 s.", "r²SCAN+SOC single point with band energies, 4 runs (5 atoms, 196 k-points): from 9 s (bands at 40 k-points) to 23 s (bands at 138 k-points) on 16 vCPUs (Intel Xeon), summing to 58 s.", "BoltzTraP2, band interpolation and Boltzmann transport (5 atoms, 6 bands, 297 irreducible k-points): 18 s on 4 vCPUs (AMD EPYC).", "BoltzTraP2, band interpolation and search for valleys (5 atoms, 6 bands, 297 irreducible k-points): 15 s on 4 vCPUs (AMD EPYC).", "Together these used 21 vCPU-minutes."]}}